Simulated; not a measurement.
{"series": "Sharp joins with ZrSi2(001)", "what_changes": "the other conductor, and with it the match of the lattices", "about": "These values are gathered from the members' own records, and the series may have further members that aren't given here. A pair of members is compared in the methods that have both. The methods disagree on it if two put it in opposite orders, each by more than any stated margin, and it's otherwise too close to tell if one is within that margin. Signs are counted likewise. A percentage is null where the mean size is within the margin. Agreement between methods doesn't show that they're right.", "quantities": [{"quantity": "the specific resistance at 300 K, in fΩ m²", "methods_and_checks": [{"for": ["Cu(111)", "Ir(111)", "Mo(110)", "Rh(111)", "Ru(0001)", "W(110)"], "about": "Landauer transmission at zero bias between perfect leads, by plane-wave DFT, with every method on one structure. The value is 1/G − (1/G₁ + 1/G₂)/2, where G₁ and G₂ are the ballistic conductances of the two leads alone. This method missed its lab check. On sharp joins of 27 pairs of elemental metals, the main method differed from the resistances measured in cold, mostly sputtered multilayers by a factor of 1.8 on average, with 16 too high, and several off by over threefold. A magnet counted by a quarter of the sum of its two spins' resistances. Without the 4 pairs that mix most in those samples the mean factor was 1.6. Where two pairs' measurements differ by over 75%, it ordered them rightly 83% of the time. Through a layer of h-BN it was many orders of magnitude under the one measurement, whose transferred sheet may not have been in clean contact. We found no usable measurement for a conducting liner, a residue or a compound's join."}, {"for": ["Co(0001)"], "about": "Landauer transmission at zero bias between perfect leads, by plane-wave DFT, with every method on one structure. The value is 1/G − (1/G₁ + 1/G₂)/2, where G₁ and G₂ are the ballistic conductances of the two leads alone. In a magnet each spin's resistance is found alone, and the two are combined in parallel. This method missed its lab check. On sharp joins of 27 pairs of elemental metals, the main method differed from the resistances measured in cold, mostly sputtered multilayers by a factor of 1.8 on average, with 16 too high, and several off by over threefold. A magnet counted by a quarter of the sum of its two spins' resistances. Without the 4 pairs that mix most in those samples the mean factor was 1.6. Where two pairs' measurements differ by over 75%, it ordered them rightly 83% of the time. Through a layer of h-BN it was many orders of magnitude under the one measurement, whose transferred sheet may not have been in clean contact. We found no usable measurement for a conducting liner, a residue or a compound's join."}], "members": [{"member": "Cu(111)", "note": "19:4 cells of Cu:ZrSi2, with their closest rows 1° apart and strains of up to 2.4%. In r²SCAN, PBEsol and LAK: a crystal's potential in the slab strays from its bulk's by over 0.15 eV somewhere, so the slab may be too short. Other forms, in r²SCAN: 5.29 (0.00 J/m² higher).", "r²SCAN": 5.24, "PBEsol": 5.07, "LAK": 5.29}, {"member": "Co(0001)"}, {"member": "Ir(111)", "note": "17:4 cells of Ir:ZrSi2, with their closest rows 11° apart and strains of up to 1.6%. In r²SCAN, PBEsol, LAK and PBEsol+SOC: a crystal's potential in the slab strays from its bulk's by over 0.15 eV somewhere, so the slab may be too short. Other forms, in r²SCAN: 3.57 (0.00 J/m² higher).", "r²SCAN": 3.57, "PBEsol": 3.47, "LAK": 3.62, "PBEsol+SOC": 3.5}, {"member": "Mo(110)", "note": "12:3 cells of Mo:ZrSi2, with their closest rows 17° apart and strains of up to 1.9%. In r²SCAN, PBEsol and LAK: a crystal's potential in the slab strays from its bulk's by over 0.15 eV somewhere, so the slab may be too short.", "r²SCAN": 3.19, "PBEsol": 3.17, "LAK": 3.21}, {"member": "Rh(111)", "note": "17:4 cells of Rh:ZrSi2, with their closest rows 11° apart and strains of up to 2.2%. In r²SCAN, PBEsol and LAK: a crystal's potential in the slab strays from its bulk's by over 0.15 eV somewhere, so the slab may be too short.", "r²SCAN": 3.46, "PBEsol": 3.39, "LAK": 3.49}, {"member": "Ru(0001)", "note": "17:4 cells of Ru:ZrSi2, with their closest rows 11° apart and strains of up to 1.9%. In r²SCAN, PBEsol and LAK: a crystal's potential in the slab strays from its bulk's by over 0.15 eV somewhere, so the slab may be too short.", "r²SCAN": 3.68, "PBEsol": 3.6, "LAK": 3.7}, {"member": "W(110)", "note": "12:3 cells of W:ZrSi2, with their closest rows 17° apart and strains of up to 2.2%. In r²SCAN, PBEsol, LAK and PBEsol+SOC: a crystal's potential in the slab strays from its bulk's by over 0.15 eV somewhere, so the slab may be too short. Other forms, in r²SCAN: 3.46 (0.00 J/m² higher).", "r²SCAN": 3.73, "PBEsol": 3.64, "LAK": 3.91, "PBEsol+SOC": 3.75}]}, {"quantity": "the work of adhesion (the least, where several interfaces were parted), in J/m²", "methods_and_checks": ["Plane-wave DFT, at 0 K, with the other methods as single points. Works of adhesion missed our lab check, on 12 similar pairs, nearly all with Cu. Clean cells at 0 K differed from the measurements, most of which were made hot, by 99% of their size on average (10 too high)."], "members": [{"member": "Cu(111)", "note": "19:4 cells of Cu:ZrSi2, with their closest rows 1° apart and strains of up to 2.4%.", "r²SCAN": 2.31, "PBEsol": 2.55, "RPBE": 1.75}, {"member": "Co(0001)"}, {"member": "Ir(111)", "note": "17:4 cells of Ir:ZrSi2, with their closest rows 11° apart and strains of up to 1.6%.", "r²SCAN": 3.76, "PBEsol": 3.9, "RPBE": 3.09}, {"member": "Mo(110)", "note": "12:3 cells of Mo:ZrSi2, with their closest rows 17° apart and strains of up to 1.9%.", "r²SCAN": 3.53, "PBEsol": 3.79, "RPBE": 3.02}, {"member": "Rh(111)", "note": "17:4 cells of Rh:ZrSi2, with their closest rows 11° apart and strains of up to 2.2%.", "r²SCAN": 3.82, "PBEsol": 4.08, "RPBE": 3.19}, {"member": "Ru(0001)", "note": "17:4 cells of Ru:ZrSi2, with their closest rows 11° apart and strains of up to 1.9%.", "r²SCAN": 3.6, "PBEsol": 3.86, "RPBE": 3.01}, {"member": "W(110)", "note": "12:3 cells of W:ZrSi2, with their closest rows 17° apart and strains of up to 2.2%.", "r²SCAN": 3.69, "PBEsol": 3.91, "RPBE": 3.16}]}]}